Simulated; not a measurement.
{"formula": "Ag2Zr(SeO3)2F2", "space_group": "Cmce", "property": "point defect", "of": {"defect": "Ag on Zr's site"}, "method": {"name": "r²SCAN supercell at one k-point, searched from several starting structures in PBEsol, corrected for its size, and set against HSE06's band edges", "program": "VASP 6.6.1, with our DFT code for the band edges and the permittivity, and pydefect 0.10.1 for the correction"}, "notes": ["Charges from −1 to −3 were calculated, in a supercell of 104 atoms whose images lie 9.7 Å apart. There, at one mean-value k-point, away from Γ, VASP relaxed nine defect structures with PBEsol, and then, with r²SCAN, the best at each charge that the defect held. A relaxation stops, often at its first step in the second functional, once it is predicted to gain under 4 meV more in the first or 8 meV in the second, and that gain is counted. One that runs out of steps may have up to 50 meV left. The size correction (after Kumagai and Oba) uses a static permittivity of 8.8 to 10.7 by axis.", "Each charge's spin was chosen at a k-point that splits degenerate levels, and in PBEsol unless another came close there, so a higher one may be the true one. Only the nearest neighbours are listed, so longer bonds may be left out.", "The remaining notes are on the crystal's structure and ground state.", "r²SCAN puts Cu's and Ag's filled d levels too high, so such a compound's gap is typically 0.8 to 1.5 eV too narrow, and can close."], "caution": "Some of these results are doubtful; see the notes after them.", "values": {"stable_charges": null, "transition_levels": null, "formation_energy_with_fermi_level_at_valence_band_top_eV": null, "formation_energy_with_fermi_level_in_mid_gap_eV": null}, "structure": {"cell": {"a": 7.404, "b": 31.432, "c": 6.29}, "sites": [["Ag", "8d", 0.2204, 0, 0], ["Ag", "8e", 0.25, 0.2328, 0.25], ["Zr", "8e", 0.25, 0.1193, 0.25], ["Se", "8f", 0, 0.0756, 0.6623], ["Se", "8f", 0, 0.182, 0.8721], ["O", "8f", 0, 0.0243, 0.7364], ["O", "8f", 0, 0.2353, 0.9161], ["O", "16g", 0.183, 0.0741, 0.491], ["O", "16g", 0.1823, 0.1685, 0.0259], ["F", "8f", 0, 0.0933, 0.1215], ["F", "8f", 0, 0.1453, 0.3869]], "relaxed_in": "r²SCAN", "starting_structure": "a measured one from the Crystallography Open Database"}, "ground_state": {"method": "r²SCAN", "program": "our DFT code", "energy_above_hull_meV_per_atom": 0, "magnetic_order": "none"}, "notes_on_the_results": {"notes": ["The band edges are HSE06's, by our DFT code, 3.8 eV apart. Aligned by the mean electrostatic potential, HSE06's valence-band top lies 0.83 eV below r²SCAN's, and its conduction-band bottom 0.44 eV above r²SCAN's, whose gap is 2.48 eV with the supercell's settings. Unless it is said below, a deep level stays put while those edges move, so its depth changes by that edge's shift.", "The defect's levels aren't settled, since at a charge of −3 a run didn't finish or didn't settle.", "The study goes on without counting those runs of the defect, so none of the numbers below is settled. As the Fermi level rises through the gap, the defect's charge goes from 0 to −1, then −2, then −3. (0/−1) isn't settled: at a charge of 0, its hole might trap itself in so polar a crystal, and no distortion that would trap it was calculated. (−1/−2) lies 1.24 eV above the valence-band top and 2.52 eV below the conduction-band bottom. (−2/−3) lies 2.19 eV above the valence-band top and 1.57 eV below the conduction-band bottom. It isn't known whether the defect can turn positive.", "At a charge of −3, it has 4 F at 2.42 Å and 4 O at 2.45 to 2.53 Å, where Zr had 4 O at 2.14 Å and 4 F at 2.19 Å. At a charge of −2, with one unpaired electron and 44% of the atoms' spin on one Ag, it has 4 O at 2.23 to 2.36 Å and 4 F at 2.39 to 2.47 Å, where Zr had 4 O at 2.14 Å and 4 F at 2.19 Å. At a charge of −1, it has 4 O at 2.18 to 2.26 Å and 4 F at 2.40 to 2.49 Å, where Zr had 4 O at 2.14 Å and 4 F at 2.19 Å.", "Formation energy, not settled: 1.98 eV with the Fermi level in mid-gap (4.26 eV or less at the valence-band top and −3.34 eV at the conduction-band bottom), with chemical potentials, counted from the elements at 0 K, of −0.18 eV for Ag and −9.65 eV for Zr, in equilibrium with solid ZrF₄ from the Materials Project, solid Zr(SeO₃)₂ (structure by analogy), solid AgSe₂ (structure by analogy) and solid Ag₂Se from the Materials Project. By these energies the crystal can't form from F₂ and O₂ at 1000 K and 1 bar (−1.09 eV for F and −1.10 eV for O), so the growth that needs the least of those gases is taken, whether or not it is the best. Under the conditions that favour it least, it costs 0.40 eV more. Where the energy is below zero, the defect would form until it had moved the Fermi level.", "At a charge of −3 the defect can capture a hole from the valence-band top, which frees 2.19 eV. Its luminescence isn't settled, since its levels aren't, so these numbers are only for information. The atoms then move, by 11.1 amu^½ Å in mass-weighted distance, and give 0.64 eV to phonons, so the emission peaks at 1.55 eV. Of that relaxation, 0.25 eV is the correction for the cell's size, mostly for the ions' polarisation beyond it. The motion and its forces are only those within the cell. By the forces that set off that motion, the phonons' mean energy is 40 meV, and so the Huang–Rhys factor is 16. That makes the band 0.38 eV wide at half its height in the cold, and 0.47 eV at 300 K. The two states' parabolas cross 0.93 eV up, which is the classical barrier to capture without light. Any error in HSE06's gap passes into these energies.", "At a charge of −3 at least one starting structure didn't settle, or rearranged the whole cell, and is left out. Where Ag has a partly filled d or f shell, its levels are less sure, since r²SCAN misplaces such a shell.", "These further numbers aren't settled. With a calculated band mass of 2.7 free-electron masses, a hydrogen-like model would bind the hole at a charge of 0 by roughly 0.37 eV, though it doesn't hold for so tight an orbit."], "on_the_method": {"known_error": "This sort of defect wasn't checked systematically, but donors' levels deeper than 0.1 eV were 0.4 eV from measured ones on average, and anion vacancies' 0.6 eV; formation energies were 0.5 eV off for Schottky and Frenkel pairs, nearly all in halides, and a like calculation of neutral oxygen vacancies was 0.8 eV off."}}, "run_times": {"this_property": ["Our DFT code, r²SCAN single point (52 atoms, 12 k-points): 22 s on 4 vCPUs (AMD EPYC).", "Our DFT code, HSE06 single point (52 atoms, 12 k-points): 2.9 min on 32 vCPUs (AMD EPYC).", "Our DFT code, r²SCAN single point with band energies (52 atoms, 32 k-points, bands at 4 k-points): 14 s on 16 vCPUs (AMD EPYC).", "Our DFT code, r²SCAN DFPT Γ-point phonons, permittivity and Born charges with their ground state (52 atoms, 32 k-points, further k-points of its own for the field's response): 7.3 min on 16 vCPUs (AMD EPYC).", "pydefect, finite-size charge corrections, 13 runs: 2 to 3 s each on 4 vCPUs (AMD EPYC), summing to 34 s.", "Its runs, timed or not, include those on the perfect crystal, and any on an element, but not those behind its hull of competing phases."]}}